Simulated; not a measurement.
{"formula": "Ac2HgOsO8", "space_group": "C2/m", "property": "spin–orbit splittings at the band edges", "method": {"name": "r²SCAN with spin–orbit coupling", "program": "dft", "known_error": "In our tests on 11 semiconductors with no atom heavier than tellurium, r²SCAN's split-off energies were typically 5% under the measured ones (in Carrier and Wei, arXiv:cond-mat/0403409), while its gaps are usually too narrow, and its spin splittings have had only one test against measurement (Sakano et al., arXiv:1205.3005)."}, "notes": ["The bands, and so the gap, were made self-consistent with spin–orbit coupling, with no atom moved.", "The crystal has an inversion, which with time reversal keeps every level twofold, so no band's spins are split.", "Coordinates of k are in the reciprocal axes of the conventional cell.", "The remaining notes are on the crystal's structure and ground state.", "The gap in r²SCAN is typically 20 to 30% too narrow, by our tests."], "values": {"r²SCAN_gap_without_the_coupling_eV": 1.2, "r²SCAN_gap_with_the_coupling_eV": 1.14, "valence_top_at": "Γ", "conduction_bottom_at": "zone-boundary point k = (0.5, 0.5, −0.5)", "valence_spin_splitting_meV": 0, "valence_spin_splitting_coefficient_α_eV_Å": 0, "conduction_spin_splitting_meV": 0, "conduction_spin_splitting_coefficient_α_eV_Å": 0}, "structure": {"cell": {"a": 6.649, "b": 7.22, "c": 8.046, "beta": 95.13}, "sites": [["Hg", "2a", 0, 0, 0], ["Ac", "4i", 0.4452, 0, 0.7474], ["Os", "2c", 0, 0, 0.5], ["O", "4i", 0.2644, 0, 0.4513], ["O", "4i", 0.297, 0, 0.0192], ["O", "8j", 0.0656, 0.1769, 0.6635]], "relaxed_in": "r²SCAN", "starting_structure": "a calculated one from the Alexandria database"}, "ground_state": {"method": "r²SCAN", "program": "dft", "energy_above_hull_meV_per_atom": 0, "magnetic_order": "none"}, "notes_on_the_results": {"notes": ["Without the coupling, neither edge is a threefold level that lies clear of the other bands, so no split-off energy is given."]}, "run_times": {"this_property": ["r²SCAN+SOC single point with band energies (12 atoms, 75 k-points, with a search for the band edges over many further k-points): 5.2 min on 16 vCPUs (Intel Xeon)."]}}